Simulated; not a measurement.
{"formula": "AgNbO3", "space_group": "Pbcm", "property": "an insulator's band gap by Slater's half-occupation idea, a semilocal stand-in for GW", "method": {"name": "the DFT-1/2 method, starting from the crystal as relaxed in r²SCAN", "program": "VASP 6.6.1; Quantum ESPRESSO 7.5 for the free atoms' tabulated potentials", "run_in": "PBEsol-1/2", "in_general": "Ferreira, Marques and Teles's method (2008) adds to PBEsol the change in an atom's potential on losing half an electron, cut off to give the widest gap. It is self-consistent, without spin–orbit coupling. Against Tran and Blaha's measured gaps (2017), ours average 0.3 eV too wide for 32 semiconductors (at worst 1.0), and too narrow for five wide-gap oxides (0.5), seven wide-gap halides (1.0), and copper(I) oxide and halides (0.9). Quantum ESPRESSO's atomic code gives that change in the potential, and VASP the levels. Our own scripts trim the change, add it to the PAW data, choose the shells and radii, and find the band edges.", "caveats": ["Its base functional and its rule for d shells were kept here partly because the alternatives overshot measured gaps further, and this crystal may have been among those compared."]}, "notes": ["In plain PBEsol, the valence top's projection on the atoms' orbitals is 59% Ag d and 40% O p. Half an electron was taken from each of Ag 4d and O 2p."], "structure": {"cell": {"a": 5.575, "b": 5.639, "c": 15.579}, "sites": [["Ag", "4c", 0.2414, 0.25, 0], ["Ag", "4d", 0.2377, 0.2201, 0.25], ["Nb", "8e", 0.2565, 0.7182, 0.125], ["O", "4c", 0.8088, 0.25, 0], ["O", "4d", 0.3052, 0.7714, 0.25], ["O", "8e", 0.0415, 0.034, 0.6398], ["O", "8e", 0.461, 0.0413, 0.1102]], "relaxed_in": "r²SCAN", "starting_structure": "a measured one from the Crystallography Open Database"}, "values": {"band_gap_in_PBEsol-1/2_in_eV": 3.53, "excess_of_the_least_direct_gap_over_the_band_gap_in_PBEsol-1/2_in_eV": 0.05}, "notes_on_the_results": {"notes": ["Band gap in PBEsol-1/2, by VASP, on the structure that r²SCAN gave: 3.53 eV, indirect, from a point near k = (0.42, 0.12, 0.07) to the zone-boundary point k = (0.5, 0.5, 0). The least direct gap is 3.58 eV, at a point near k = (0.5, 0.47, 0). Here k is in the reciprocal axes of the conventional cell.", "The radii were scanned on a coarser k-mesh, where plain PBEsol gives a gap of 1.72 eV. Each shell was scanned with the other kept shells corrected. With Ag 4d's potential cut off at 1.62, 1.89 and 2.21 Å, the gap is 3.48, 3.53 and 3.31 eV, against 1.57 without it, so 1.80 Å was taken, at the peak of a curve through those. With O 2p's potential cut off at 1.09, 1.28 and 1.49 Å, the gap is 3.39, 3.53 and 3.31 eV, against 1.92 without it, so 1.25 Å was taken, at the peak of a curve through those.", "With the correction, the projection is 51% Ag d and 48% O p at the valence top, and 92% Nb d at the conduction bottom.", "Band gap in r²SCAN itself, by our DFT code in the ground state: 2.09 eV, indirect, from a point near k = (0.45, 0.15, 0) to a point near k = (0.5, 0.48, 0)."]}, "run_times": {"this_calculation": ["VASP, PBEsol-1/2 ground state and band-edge search, with the coarser runs that choose the correction (40 atoms, 18 k-points): 4.1 h on 16 vCPUs (AMD EPYC)."]}}